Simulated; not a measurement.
{"formula": "V3SBr6Cl", "space_group": "Cm", "property": "magnetic ground state among collinear orders", "method": {"name": "r²SCAN+U+rVV10 (U = 1 eV on V)", "program": "dft", "known_error": "On oxides and halides with a U in our tests, it told rightly whether a magnet has a net moment or is an antiferromagnet in 158 of 184, missed measured ordered moments by 0.3 μB on average, and gave an order to 10 of 11 that really have none. Its competing phases and elements may have used any of our builds. Put on one zero, their energies agreed within 0.13 meV per atom in nine of ten, but about one magnetic run in fifty ended in another state."}, "notes": ["The moments are spins alone, and a site's is that within a sphere whose radius is about 0.4 of its atom's shortest bond.", "A label such as V2 counts that element's sites, in the structure's order.", "In our tests on five chlorides and bromides, the gap in r²SCAN with a U was up to 1.5 eV too narrow.", "With a U, an order of the d orbitals can distort a crystal far more than it really does."], "caution": "Some of these results are doubtful; see the notes after them.", "values": {"magnetic_order": "ferromagnetic", "kind_of_order_is_decided_in_this_method": false, "net_moment_μB_per_formula_unit": 6.0, "magnetisation_T": 0.26, "site_moments_μB": {"V2": 1.79, "V1": 1.84, "S": -0.09, "Br4": -0.04, "Br2": -0.03, "Br3": -0.04, "Br1": -0.04}, "list_of_orders": [{"order": "parallel spins", "energy_meV_per_magnetic_atom": 0}, {"order": "spins opposed in none of the V–V pairs at 3.51 Å, none at 3.75 Å and all at 6.00 Å", "energy_meV_per_magnetic_atom": 0.5}, {"order": "spins opposed in none of the V–V pairs at 3.51 Å, 2/3 at 3.75 Å and none at 6.00 Å", "energy_meV_per_magnetic_atom": 1.6}, {"order": "spins opposed in none of the V–V pairs at 3.51 Å, 2/3 at 3.75 Å and all at 6.00 Å", "energy_meV_per_magnetic_atom": 2.1}]}, "structure": {"cell": {"a": 12.725, "b": 7.177, "c": 6.002, "beta": 90.33}, "sites": [["V", "2a", 0, 0, 0], ["V", "4b", 0.2456, 0.2382, 0.9963], ["S", "2a", 0.1634, 0, 0.7924], ["Br", "2a", 0.328, 0, 0.2564], ["Br", "2a", 0.6659, 0, 0.763], ["Br", "4b", 0.0816, 0.2459, 0.2467], ["Br", "4b", 0.4136, 0.2519, 0.7642], ["Cl", "2a", 0.8296, 0, 0.2197]], "relaxed_in": "r²SCAN+U+rVV10 (U = 1 eV on V)", "starting_structure": "a calculated one, made by putting other elements into a structure from the Materials Project or the Crystallography Open Database and relaxing it with the learned potential PET-OMat"}, "ground_state": {"method": "r²SCAN+U+rVV10", "program": "dft", "energy_above_hull_meV_per_atom": 32}, "notes_on_the_results": {"notes": ["Opposed spins lay about as low or lower in the rougher runs, and that order may not have been relaxed in the structure by which parallel spins then gained, so the kind of order isn't decided.", "By their coarse meshes of k-points, the list's energies can be several meV off.", "The crystal's relaxation began in space group P3m1 with 11 atoms in the primitive cell, and didn't keep that symmetry.", "This is the lowest state found from 15 collinear starts. The list's distances and energies, per V, are from rougher runs with fewer k-points, on the structure to which parallel spins first relaxed. With the two compared states relaxed and with the full k-points, the best other state (spins opposed in 2/3 of the pairs at 3.51 Å, none at 3.75 Å and none at 6.00 Å) lies 3.0 meV per V higher. The list leaves out further states, from +4.6 up.", "Parallel spins gain 9.2 meV per V by a distortion that changes the crystal's symmetry, to which an opposed order led.", "Another order, which lay 0.5 meV per V above parallel spins in the rougher runs, has no final run on this state's structure. So their lead may be smaller.", "The electrons with a U may settle in several states, and this is the lowest that a search found in this cell. The orbitals with a U have less symmetry than the starting structure, and the atoms were free to follow. A run that starts from free atoms' orbitals, with high parallel spins, ends instead in another insulating state. That lies 3 meV per atom above the lowest state that a search of the orbitals finds, with both on a starting guess that a learned potential had relaxed and DFT hadn't."]}}